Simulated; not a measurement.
{"film": "amorphous In–Ga–Zn oxide (In:Ga:Zn = 3:1:1)", "defect": "an oxygen vacancy", "method": "Plane-wave PAW DFT in VASP 6.6.1, with the potentials In_d, Ga_d_GW, Zn, O and H, at 450 eV, in a periodic amorphous cell of about 72 metal atoms, made self-consistent at the one k-point (¼, ¼, ¼). Each run begins with a rough one in PBEsol, which in a charged cell gives a BRMIX warning, as it starts from neutral atoms. Every run is a single point at a structure that r²SCAN relaxed in our DFT code, in a cell that a learned potential had quenched. A defect's structure is a minimum from a search about one site. It needn't be the lowest there, nor its charge the stable one. The cell has one defect for about 100 O, and a uniform background cancels any charge. Its O are matched to the perfect film's by the least movement, which also names any vacant site, and a distance from the defect is from the nearest of that site and its H. r²SCAN and LAK are meta-GGAs, and HSE06 is a screened hybrid. A shift is a core electron's binding energy, as XPS sees it, less its element's mean in the perfect cell. An initial-state shift has no hole, and is that of the depth of r²SCAN's 1s level, for the metals too. A shift with the hole comes from the cost in total energy of taking an electron from one atom's O 1s, In 3d, Ga 2p or Zn 2p shell and out of the cell, while the valence electrons relax, without spin, and the atoms and the other core electrons are held. That cost less the 1s level's depth is set against its mean over eight O, or two atoms of that metal, drawn at random from the perfect cell, and the difference is added to the initial-state shift. A defect's cell is aligned with the perfect one on the levels of the half of the atoms that lie furthest from the defect. The atoms described are any hydroxyl's O, the nearest metal to any H on metal and, where electrons are trapped, the nearby metal or pair of metals whose spheres gain most s electrons in r²SCAN. Beside an H, those must also match the metals that hold the electrons in our DFT code. If that leaves no O or no metal, the most changed one is added, which is that within 4 Å whose 1s level the defect moves most, up or down. In, Ga and Zn count as bonded to O within 2.65, 2.35 and 2.5 Å, and to H within 2.45, 2.2 and 2.25, and H to O within 1.3.", "film's_making": "The film is modelled by 8 cubic, periodic and stoichiometric cells of 168 atoms, with no surface and no hydrogen of their own. A learned potential cooled each from a melt, at 10 K/ps from 1,900 to 700 K, at no pressure. r²SCAN relaxed the cells to zero pressure, though a cube keeps a shear stress of about 1 GPa, and aged them: it put a vacancy (neutral, and +2) or a proton at each O, or a hydride beside each metal atom, relaxed, undid that and relaxed again, and kept any form that was over 0.04 eV lower with no O–O or metal–metal bond. A wider search can still find lower ones. A sputtered or ALD film isn't made so, and its structure may differ.", "known_errors": "An initial-state shift can have the wrong sign beside a defect: in our first 450 or so defects, r²SCAN's hole added 0.4 to 1.0 eV at a hydroxyl, and took 0.3 to 1.0 eV from a metal with trapped electrons, 0.2 ± 0.1 from a hydride's metal and 0.1 ± 0.2 from an O beside a vacancy. Beside a charged defect that was alone, with no free carriers, the shifts would be roughly 0.2 eV higher for each positive charge and lower for each negative one, which can be 100% of them, and that isn't added. The few drawn atoms leave the zero of the shifts with a hole unsure by about 0.04 eV, or 8% of a shift of 0.5 eV. In five defects' cells, a cutoff of 600 eV or four k-points moved r²SCAN's shifts by at most 0.01 eV, or 2% of their mean size. Between gases, such shifts were within about 5% of those of PySCF with all electrons, though each metal had only two or three gases. No larger cell was tried, and no second code has repeated a film.", "lab_check": "Against hydroxyls' measured O 1s shifts in eight crystalline hydroxides and oxyhydroxides, r²SCAN's were 14% (0.16 eV) off on average, mostly too small, which passes our bar of 25%. LAK's and HSE06's were 12% off. In amorphous InGaZnO₄, ZnGa₂O₄ and ZnAl₂O₄, seven separations of O 1s from a metal's line, less the same in that metal's own oxide, were 92% (0.23 eV) off in r²SCAN, which misses that bar, though the sources themselves scatter by 0.1 to 0.3 eV. The shifts of metal–metal bonds in GaSe and InSe had the right sign and were 33% too small, but are too few for a test. No shift at a vacancy or a hydride was checked.", "series": "XPS shifts: oxygen vacancies in amorphous In–Ga–Zn oxide (In:Ga:Zn = 3:1:1)", "cell": {"name": "cell 8, site 110", "atoms_with_no_defect": "In42 Ga14 Zn14 O98", "side_Å": 12.97, "film's_density_g/cm³": 6.27}, "charge": "+2", "metals_about_the_vacant_site_in_the_perfect_film": "In2Zn2", "atoms_within_4_Å_of_the_defect_or_described_below,_by_their_numbers_in_this_cell,_xyz_in_Å": "the vacant site: 0.00 0.00 0.00; Zn 64: -2.14 0.24 -0.51; In 33: 1.61 1.73 0.82; O 76: -2.10 0.16 1.57; Zn 69: 1.79 -1.91 0.22; O 82: -1.95 -1.72 -0.56; O 125: 2.26 -0.29 1.40; In 19: -1.25 -1.83 1.50; O 96: 0.29 -2.90 0.61; O 135: 2.43 1.57 -1.10; O 140: 0.41 1.80 2.49; O 156: -2.12 2.25 -0.63; O 144: 3.02 -1.26 -1.02; O 160: -0.21 -1.29 3.24; O 146: -2.49 0.28 -2.53; Zn 67: -0.70 -3.16 -1.47; O 162: 0.65 3.55 -0.07; O 70: 0.72 -0.35 -3.55; In 35: 2.56 0.11 -2.61; In 31: -0.76 1.00 -3.47; Ga 48: -0.81 3.44 -1.18; In 39: -1.19 0.70 3.48; In 41: 1.72 -0.15 3.47; O 143: -0.11 2.79 -2.72", "atoms": [{"line": "O 1s of atom 125", "is": "the most changed O within 4 Å", "neighbours_(and_how_many_O_each_metal_has)": "Zn at 2.06 Å (4 O), In at 2.14 Å (6 O), In at 2.20 Å (5 O), In at 2.22 Å (5 O)", "from_the_defect_Å": 2.68, "in_the_perfect_film": "In at 2.10 Å (6 O), Zn at 2.11 Å (4 O), In at 2.12 Å (5 O), In at 2.23 Å (6 O)", "moved_from_there_Å": 0.11, "initial-state_shift_in_r²SCAN_eV": 0.68, "of_which_the_change_from_the_perfect_film_eV": 0.6, "shift_with_the_hole_eV": {"r²SCAN": 0.52, "LAK": 0.54, "HSE06": 0.55}}, {"line": "Zn 2p of atom 69", "is": "the most changed metal within 4 Å", "neighbours": "O at 1.85, 1.86, 2.06 and 2.41 Å; nearest metal In at 2.87 Å", "from_the_defect_Å": 2.63, "in_the_perfect_film": "O at 1.88, 1.94, 1.95 and 2.11 Å; nearest metal In at 2.89 Å", "moved_from_there_Å": 0.7, "initial-state_shift_in_r²SCAN_eV": 1.01, "of_which_the_change_from_the_perfect_film_eV": 0.9, "shift_with_the_hole_eV": {"r²SCAN": 0.89, "LAK": 0.89, "HSE06": 0.89}}], "other_atoms_within_4_Å": {"columns": "the atom (and its neighbours), its distance from the defect in Å, its initial-state shift in r²SCAN, and the change in that from the perfect film, in eV", "rows": ["Zn 64 (5 O) 2.21 0.58 0.64", "In 33 (5 O, was 6 O) 2.50 0.44 0.58", "O 76 (In2GaZn) 2.62 0.54 0.44", "O 82 (In2Zn2, was In2GaZn2) 2.66 0.15 0.35", "In 19 (5 O, was 6 O) 2.68 0.24 0.16", "O 96 (In2Zn2) 2.98 0.61 0.16", "O 135 (In3) 3.10 0.01 0.35", "O 140 (In3Ga) 3.10 0.02 0.29", "O 156 (In2GaZn) 3.16 0.39 0.14", "O 144 (In3Zn) 3.42 0.10 0.21", "O 160 (In4) 3.49 0.78 0.18", "O 146 (In2GaZn) 3.56 0.75 0.22", "Zn 67 (6 O) 3.56 -0.10 0.01", "O 162 (InGa2, was In2Ga2) 3.61 0.59 0.03", "O 70 (In3) 3.64 0.09 0.04", "In 35 (5 O) 3.66 0.13 0.12", "In 31 (4 O) 3.70 0.06 0.01", "Ga 48 (4 O) 3.73 0.23 0.03", "In 39 (6 O) 3.74 -0.34 0.12", "In 41 (6 O) 3.87 0.07 0.15", "O 143 (In2Ga) 3.90 0.39 0.01"]}, "initial-state_shifts_in_r²SCAN_of_the_cell's_97_O": {"mean_change_from_the_perfect_film_of_the_13_within_4_Å_eV": 0.23, "greatest_eV": {"here": 0.95, "at_the_same_sites_in_the_perfect_film": 0.95}, "number_over_+0.8_eV": {"here": 2, "at_the_same_sites_in_the_perfect_film": 2}}, "rough_addition_to_the_shifts_beside_the_defect_if_it_were_alone,_with_no_background_or_free_carriers,_as_a_point_charge_in_the_film's_calculated_static_permittivity_eV": 0.37, "mean_seconds_for_one_hole_on_16_vCPUs,_with_the_last_two_starting_from_r²SCAN's_orbitals": {"the start in PBEsol": 239, "r²SCAN": 389, "LAK": 482, "HSE06": 2590}, "run_times": ["r²SCAN ground state, with core levels and field gradients, in VASP, 2 runs (167 to 168 atoms): 690 to 915 s each on 16 vCPUs (AMD EPYC).", "single points with a core hole in r²SCAN, then LAK, then HSE06, in VASP, 2 runs (167 atoms): 2,917 to 4,488 s each on 16 vCPUs (AMD EPYC).", "LAK ground state, with core levels and field gradients, in VASP (167 atoms): 641 s on 16 vCPUs (AMD EPYC).", "HSE06 ground state, with core levels and field gradients, in VASP (167 atoms): 3,141 s on 16 vCPUs (AMD EPYC)."]}